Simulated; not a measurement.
{"property": "capture of carriers at a defect's level", "host": "4H-SiC", "formula": "SiC", "space_group": "P6_3mc", "defect": "Ag on a site of Si", "symbol": "Ag_Si", "level": "(-2/-3)", "lies_on": "the hexagonal site of Si", "series": ["Capture at the levels of Ag_Si in 4H-SiC", "Capture at the (-2/-3) level of Ag_Si in 4H-SiC, alone and with a neighbouring defect", "Capture at the (-2/-3) level of defects on a site of Si in 4H-SiC", "Capture at the (-2/-3) level of Ag on a group-IV site, in several hosts"], "method": "Every value is calculated by DFT, and not measured, in our plane-wave PAW DFT code. Each is under its method's name: the screened hybrid HSE06; DD-r²SCAN, which is r²SCAN with a share of 1/ε∞ = 0.151 of unscreened exact exchange; the middle-range hybrid HISS; or plain r²SCAN, whose gap is too narrow. The cell has 160 sites, on r²SCAN's lattice, with a shifted 2×2×2 k-mesh and smooth cutoffs centred on 390 eV (HSE06 and HISS) and 420 eV (DD-r²SCAN and r²SCAN). Each charge's start came from a search of many sites, shapes and spins in r²SCAN and HSE06. HSE06 relaxed those starts. To find two states that a downhill path joins, one charge's structure is then given the other charge and relaxed. Each method relaxed both states at those spins, and followed each along the line through the minima, with closed shells kept unpolarised. Lower electronic states were searched for at both minima's structures, and not at the other points. The points take a looser SCF tolerance than the default, which moved a test's energy by under 0.2 meV. Where the carrier leaves its orbital on the defect, the difference of the two curves is extended as a straight line. Levels have Kumagai and Oba's correction (Phys. Rev. B 89, 195205), and count from that method's own band edges. The ions beyond the cell are added, as a second vibration that a point charge displaces, to the relaxation energies, Huang–Rhys factors, light, barriers and cross-sections. Cross-sections follow Alkauskas, Yan and Van de Walle (Phys. Rev. B 90, 075202), on each method's anharmonic curves. All take HSE06's electron–phonon coupling with the bands within 26 meV of the edge, uncorrected for the cell's charge, and a point charge's Sommerfeld factor at HSE06's harmonic mean mass. That analysis is by our own code. There is no spin–orbit coupling, dispersion term, vibrational entropy or narrowing of the gap by vibrations.", "lab_check": {"result": "This kind missed most of the marks that were set before it was compared with measurements. Only its levels passed. The figures are HSE06's, mostly for Si, Ge and GaN, and no gate oxide or silicon nitride was checked.", "levels": "Passed in HSE06 and DD-r²SCAN, and missed in the other two. 55 of 57 were found, and missed by 0.13 eV on average (10% of the gap), and by up to 0.67. DD-r²SCAN's missed by 0.13, HISS's by 0.18 and r²SCAN's by 0.28. Differences within a host missed by 0.14 eV, which is 90% of their mean size, though those over 0.2 eV had the right sign in 93% of pairs. The only three in oxides (Ga₂O₃ and ZnO) were all about 0.4 eV too shallow (34 to 71% of their depth). HSE06's gaps of GaN and AlN are 8% too narrow, and the other hybrids' 5 to 16% too wide. Oxides' gaps may be further off.", "relaxation_energies": "Missed. 20 were too large by 0.17 eV on average (53% of the measured mean), as an offset and not a factor, and the other hybrids' were larger still. In GaN about 0.07 eV of that comes from how the measured ones are defined. Changes within a host were good to 28%, and those over 0.1 eV had the right sign in 96% of pairs. Ten phonon energies were 37% too low, largely as they leave out the ions beyond the cell.", "light": "Missed. All 16 energies were too low, by 0.45 eV on average (17%; DD-r²SCAN's missed by 12% and HISS's by 11%) and by up to 1.3 in ZnO, though changes over 0.2 eV within a host all had the right sign. Ten widths in GaN were within 11% on average, but their order was unreliable.", "cross_sections": "Missed badly. 30 of 44 got a value. The 16 that release under three times their relaxation energy were off by a median factor of 10, and by up to 10⁵. The other 14 were off by a median factor of about 6,000, and by up to 10¹⁰ or more, nearly all too low, as were all 7 at attractive centres.", "barriers": "Missed. The cross-sections' own had a value for only 11, which missed by 0.02 eV on average, or as much as their size. Of the 16 classical barriers on the curves, 8 were under 0.1 eV, and the rest were 0.12 to 2.3 eV. So a high barrier or a small cross-section here doesn't show that the real capture is slow."}, "known_error": "A random sample, of 69 levels of 25 defects, was repeated in HSE06 in a cell about twice as large, at one k-point. In gaps over 2 eV the levels moved by 0.3% of the gap on average, the relaxation energies by 1.5% of their mean and the barriers by 5% of theirs. In narrower gaps those were 1.3%, 7% and 27%, the last mostly in a few cases. Cross-sections typically moved under twofold, but at worst by over 10⁵ (in Ge). By the later, fuller set of those repeats, about one in nine distances between the minima, and one in seven Huang–Rhys factors, moved by 10% or more. Searching 26 crossings in all coordinates changed their barriers by about 20% of their mean, and lowered 5 by over 0.1 eV. In a small cell, VASP's HSE06 repeated 172 sums of the two relaxation energies to 0.3% of their mean in the wider gaps, and to 0.5% in the narrower. In one more it ended in another electronic state, and was 55% higher. A barrier that rests on an extended curve is rough. Searching 47 defects again, with three times the random moves, found a state that was over 0.1 eV lower at 5 of their 154 stable charges (3%), all in oxides.", "definitions": "Q is the mass-weighted distance along the straight line from the higher charge's minimum (x = 0) to the lower's (x = 1). A charge's relaxation energy is its energy at the other's structure above its own minimum. Its phonon energy is from the cell's curvature along Q about that minimum, and its Huang–Rhys factor counts the phonons in its relaxation. A barrier on the curves is the least classical energy at which the two states meet, with the carrier at its band's edge. Tunnelling or a crossing off the line can make a real activation energy far lower, and a repulsive centre's field adds to it. Marcus's is (released − λ)²/4λ, for the mean relaxation energy λ, where the two are within twofold. A capture is inverted if it releases more than the final charge's relaxation energy. Light's energies are vertical ones, between the level and that band's edge. They're given where they lie in the gap and both charges keep the carrier on the defect, and don't show that it glows. A width is at half height, for a Gaussian. It takes one vibration along the line for all those in the cell, and so is narrower than they would give wherever soft and stiff ones both take part. A cross-section is for direct capture by many phonons alone, into one final structure, and is the coefficient over √(3kT/m), with the density-of-states mass. It leaves out capture through excited or hydrogen-like states, other vibrations, Auger capture and light, so a real one can be far larger. The carrier is taken to be in its band, though many oxides trap holes by themselves. A host's atom between the sites, with an empty site beside it, has sometimes just swung aside by about 1 Å, with its bonds whole. A small v is a vacancy.", "notes_with_values_in_HSE06_unless_they_name_another_method": ["Some of these results are doubtful; see the notes after them."], "band_gap_eV": {"HSE06": 3.14, "DD-r²SCAN": 3.5, "HISS": 3.68, "r²SCAN": 2.61}, "level_above_valence_band_eV": {"HSE06": 2.52, "DD-r²SCAN": 2.7, "HISS": 2.82, "r²SCAN": 2.22}, "distance_between_the_minima_u½Å": {"HSE06": 0.6, "DD-r²SCAN": 0.61, "HISS": 0.64, "r²SCAN": 0.54}, "longest_move_of_an_atom_Å": {"HSE06": 0.04, "DD-r²SCAN": 0.04, "HISS": 0.05, "r²SCAN": 0.04}, "part_of_each_relaxation_energy_from_ions_beyond_the_cell_eV": 0.09, "states": [{"charge": -2, "net_spin_μB": 1, "structure_in_HSE06": "One Ag lies on a 4-fold site of Si, with 4 C at 2.14 to 2.16 Å.", "relaxation_energy_eV": {"HSE06": 0.26, "DD-r²SCAN": 0.27, "HISS": 0.3, "r²SCAN": 0.23}, "phonon_energy_meV": {"HSE06": 63, "DD-r²SCAN": 64, "HISS": 65, "r²SCAN": 64}, "Huang_Rhys_factor": {"HSE06": 3.5, "DD-r²SCAN": 3.6, "HISS": 4.0, "r²SCAN": 2.9}}, {"charge": -3, "net_spin_μB": 0, "structure_in_HSE06": "One Ag lies on a 4-fold site of Si, with 4 C at 2.16 to 2.17 Å.", "relaxation_energy_eV": {"HSE06": 0.27, "DD-r²SCAN": 0.28, "HISS": 0.31, "r²SCAN": 0.24}, "phonon_energy_meV": {"HSE06": 66, "DD-r²SCAN": 67, "HISS": 68, "r²SCAN": 67}, "Huang_Rhys_factor": {"HSE06": 3.5, "DD-r²SCAN": 3.6, "HISS": 4.0, "r²SCAN": 3.0}}], "electron_capture": {"reaction": "Ag_Si(-2) + e⁻ → Ag_Si(-3)", "centre": "repulsive", "energy_released_eV": {"HSE06": 0.62, "DD-r²SCAN": 0.8, "HISS": 0.86, "r²SCAN": 0.38}, "barrier_on_the_curves_eV": {"r²SCAN": 0.02}, "Marcus's_barrier_eV": {"HSE06": 0.12, "DD-r²SCAN": 0.25, "HISS": 0.25, "r²SCAN": 0.02}, "emitted_light_eV": {"HSE06": 0.35, "DD-r²SCAN": 0.53, "HISS": 0.55, "r²SCAN": 0.14}, "its_width_at_0_K_eV": {"DD-r²SCAN": 0.36, "HISS": 0.37}, "absorbed_light_that_frees_the_carrier_eV": {"HSE06": 0.88, "DD-r²SCAN": 1.08, "HISS": 1.16, "r²SCAN": 0.61}, "direct_multiphonon_cross_section_at_300_K_cm²": {"HSE06": 4.9e-20, "DD-r²SCAN": 9.4e-21, "HISS": 9.2e-21, "r²SCAN": 1.5e-19}, "its_range_among_the_hybrids_in_decades": 0.7, "in_HSE06": {"coupling_eV_per_u½Å": 0.028, "coupling_taken_at": "Ag_Si(-3)", "Sommerfeld_factor_at_300_K": 0.00034, "coefficient_at_300_K_cm³_per_s": 9.7e-13, "cross_section_cm²": {"150 K": 3.8e-21, "450 K": 1.8e-19}, "its_activation_energy_near_300_K_eV": 0.09}}, "hole_capture": {"reaction": "Ag_Si(-3) + h⁺ → Ag_Si(-2)", "centre": "attractive", "energy_released_eV": {"HSE06": 2.52, "DD-r²SCAN": 2.7, "HISS": 2.82, "r²SCAN": 2.22}, "barrier_rests_on_an_extended_curve_in": "HSE06, DD-r²SCAN, HISS and r²SCAN", "barrier_on_the_curves_eV": {"HSE06": "over 2.5", "DD-r²SCAN": "over 2.5", "HISS": "over 2.5", "r²SCAN": "over 2.5"}, "Marcus's_barrier_eV": {"HSE06": "over 2.5", "DD-r²SCAN": "over 2.5", "HISS": "over 2.5", "r²SCAN": "over 2.5"}, "emitted_light_eV": {"HSE06": 2.26, "DD-r²SCAN": 2.43, "HISS": 2.52, "r²SCAN": 1.99}, "its_width_at_0_K_eV": {"HSE06": 0.32, "DD-r²SCAN": 0.35, "HISS": 0.37, "r²SCAN": 0.31}, "absorbed_light_that_frees_the_carrier_eV": {"HSE06": 2.79, "DD-r²SCAN": 2.98, "HISS": 3.13, "r²SCAN": 2.47}, "doubts_on_the_cross_section": "In HSE06 the capture releases over three times its relaxation energy, where one vibration gives far too little, and other routes usually take over. An attractive centre often captures much faster through its hydrogen-like states.", "direct_multiphonon_cross_section_at_300_K_cm²": {"HSE06": "under 1e-24", "DD-r²SCAN": "under 1e-24", "HISS": "under 1e-24", "r²SCAN": "under 1e-24"}, "in_HSE06": {"coupling_eV_per_u½Å": 0.039, "coupling_taken_at": "Ag_Si(-2)", "Sommerfeld_factor_at_300_K": 40.0}}, "agreement_between_methods": {"the_level_lies": {"in the gap's upper half": "HSE06, DD-r²SCAN, HISS and r²SCAN"}, "the_lower_barrier_on_the_curves_is": {"the electron's": "HSE06, DD-r²SCAN, HISS and r²SCAN"}, "the_electron's_capture_is": {"inverted": "HSE06, DD-r²SCAN, HISS and r²SCAN"}, "the_hole's_capture_is": {"inverted": "HSE06, DD-r²SCAN, HISS and r²SCAN"}, "range_of_λ_among_the_hybrids_as_percent_of_its_mean": 14}, "atoms_in_HSE06": {"orbital_that_takes_the_carrier": "By Löwdin's projections at x = 0.5 and one k-point, which can make like atoms differ, it has 38% on C3 (mostly p), 17% on Ag1 (mostly d) and 10% on C1 (mostly p), and 4% on the half of the atoms that is furthest from the defect.", "bonds_and_near_distances_that_change_most_Å_from_-2_to_-3": ["Si3–C3 1.835 → 1.787", "Si4–C3 1.828 → 1.787", "Si5–C3 1.830 → 1.791", "Si1–C1 1.819 → 1.787", "Si2–C2 1.809 → 1.788", "C1–Ag1 2.140 → 2.160"], "columns": "atom | place at x = 0, in Å from the defect's middle | move to x = 1, in Å | moments at x = 0 and 1, in μB | Bader charges likewise", "nearest_atoms": ["Ag1 | 0.00 0.00 0.00 | 0.02 -0.01 -0.01 | 0.22 0.00 | 0.29 0.21", "C1 | 0.05 2.01 -0.74 | -0.03 0.01 0.01 | 0.07 0.00 | -2.61 -2.70", "C2 | -1.73 -1.04 -0.73 | -0.02 0.01 0.00 | 0.03 0.00 | -2.66 -2.70", "C3 | 1.76 -1.00 -0.73 | 0.02 -0.02 0.00 | 0.30 0.00 | -2.38 -2.70", "C4 | 0.03 -0.02 2.16 | -0.01 0.01 0.01 | 0.02 0.00 | -2.66 -2.69", "Si1 | -1.49 2.66 -0.02 | 0.00 0.00 0.00 | 0.03 0.00 | 2.86 2.87", "Si2 | -3.06 -0.04 -0.02 | 0.00 0.01 0.00 | 0.02 0.00 | 2.86 2.87", "Si3 | 1.56 -2.67 0.00 | 0.02 0.03 -0.02 | 0.04 0.00 | 2.86 2.87", "Si4 | 3.11 0.00 0.00 | -0.02 -0.03 -0.02 | 0.03 0.00 | 2.86 2.87", "Si5 | 1.56 -0.89 -2.54 | 0.01 -0.01 0.04 | 0.03 0.00 | 2.88 2.88"]}, "curves_in_HSE06": {"columns": "x | Q in u½Å | the cell's energy in eV above its own minimum, of Ag_Si(-2) | of Ag_Si(-3). Brackets mark a point that the curve leaves out, as one charge's electrons are changing their state there or before it, and a dash one that wasn't obtained.", "points": ["-4.08 | -2.44 | 2.588 | 4.074", "-2.95 | -1.77 | 1.389 | 2.561", "-1.90 | -1.14 | 0.591 | 1.428", "-0.90 | -0.54 | 0.136 | 0.634", "0.00 | 0.00 | 0.000 | 0.180", "0.25 | 0.15 | 0.011 | 0.102", "0.50 | 0.30 | 0.043 | 0.046", "0.75 | 0.45 | 0.098 | 0.012", "1.00 | 0.60 | 0.173 | 0.000", "1.87 | 1.12 | (0.487) | 0.146", "2.76 | 1.66 | – | 0.611", "3.64 | 2.18 | – | 1.412", "4.54 | 2.72 | – | 2.613"]}, "host_crystal": {"primitive_cell_Å": ["3.0779 0.0000 0.0000", "-1.5390 2.6655 0.0000", "0.0000 0.0000 10.0772"], "supercell_matrix": [[0, 4, 0], [2, -1, -1], [-5, -2, 0]], "nearest_image_Å": 12.3, "means_over_directions_in_r²SCAN": {"optical_permittivity": 6.64, "static_permittivity": 10.0, "mean_longitudinal_optical_phonon_meV": 121}, "masses_of_one_band_and_valley_in_HSE06": {"electron": {"density_of_states": 0.35, "harmonic_mean": 0.34}, "hole": {"density_of_states": 1.6, "harmonic_mean": 0.68}}}, "notes_on_the_results": {"notes_with_values_in_HSE06_unless_they_name_another_method": ["This Ag_Si(-3) lies 0.03 eV above the lowest that was found at that charge, which lies on the quasi-cubic site of Si. The level between the two charges' lowest states, which needs a change of site, is at 2.49 eV from the valence band's edge."]}, "run_times": ["HSE06 relaxation and search for lower electronic states in our DFT code, 3 runs (160 atoms): 21 to 45 s each on one H200.", "HSE06 in our DFT code: both charges' relaxations, the points of both curves, and the searches for lower electronic states (160 atoms): 178 s on one H200.", "HSE06 relaxation of the perfect supercell, and band edges in the primitive cell, in our DFT code (160 atoms): 12 s on one H200.", "HSE06 electron–phonon couplings with the band edges in our DFT code (160 atoms): 107 s on one H200.", "DD-r²SCAN in our DFT code: both charges' relaxations, the points of both curves, and the searches for lower electronic states (160 atoms): 228 s on one H200.", "DD-r²SCAN relaxation of the perfect supercell, and band edges in the primitive cell, in our DFT code (160 atoms): 17 s on one H200.", "HISS in our DFT code: both charges' relaxations, the points of both curves, and the searches for lower electronic states (160 atoms): 206 s on one H200.", "HISS relaxation of the perfect supercell, and band edges in the primitive cell, in our DFT code (160 atoms): 33 s on one H200.", "r²SCAN in our DFT code: both charges' relaxations, the points of both curves, and the searches for lower electronic states (160 atoms): 868 s on 32 vCPUs (Intel Xeon).", "r²SCAN relaxation of the perfect supercell, and band edges in the primitive cell, in our DFT code (160 atoms): 19 s on 32 vCPUs (AMD EPYC)."]}